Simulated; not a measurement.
{"formula": "Pb4I3Br5", "space_group": "P3m1", "property": "refractive index and optical absorption", "method": {"name": "r²SCAN+rVV10 by independent particles, moved to HSE06's gap, without excitons, local fields, phonons or spin–orbit coupling", "program": "dft", "known_error": "In our tests on 54 crystals with direct gaps over 1.2 eV, it missed the refractive index measured below the gap by 3% on average, while Abbe numbers were about a quarter too high, and absorption near the edge was often only half the measured."}, "notes": ["Local fields would lower the index and the absorption most for light polarised perpendicular to its layers. In our tests on four layered semiconductors, that index less the one within the layers was 0.2 to 0.6 too high, so a large birefringence may be half the real one, and a small one many times too small or of the wrong sign. If p, d or f levels of Pb and I form a band edge, spin–orbit coupling mixes them, which can brighten a weak or forbidden transition, though not one that parity forbids, and can shrink the spread between polarisations.", "The onsets share the error of HSE06's gap. In our tests on ten halides of Tl or Pb, HSE06 without spin–orbit coupling missed the measured gap by 0.3 eV on average, either way.", "In our tests on five halides of Tl or Pb, HSE06's gap with the coupling was 0.4 to 1.0 eV narrower than the measured one.", "The remaining notes are on the crystal's structure and ground state.", "Without spin–orbit coupling, the gap in r²SCAN+rVV10 of a halide of Tl or Pb is typically about 10% too narrow.", "With spin–orbit coupling a gap in r²SCAN+rVV10 is usually too narrow, so it needn't be nearer the real one than the gap without."], "caution": "Some of these results are doubtful; see the notes after them.", "values": {"refractive_index_at_long_wavelengths": 2.3, "electronic_permittivity": 5.29, "refractive_index_at_589_nm": 2.44, "refractive_index_at_589_nm_by_polarisation": {"across c": 2.47, "along c": 2.38}, "birefringence_at_long_wavelengths": 0.072, "birefringence_at_589_nm": 0.088, "abbe_number": 13, "onset_of_direct_absorption_at_1_per_μm_eV": 3.49, "onset_above_band_gap_eV": 0.48, "onset_of_direct_absorption_at_10_per_μm_eV": 3.94, "direct_absorption_at_589_nm_per_μm": 0, "efficiency_of_an_ideal_solar_cell_0.5_μm_thick_by_direct_absorption_percent": 1.7}, "structure": {"cell": {"a": 4.474, "c": 26.113}, "sites": [["Pb", "1a", 0, 0, 0], ["Pb", "1a", 0, 0, 0.2559], ["Pb", "1b", "1/3", "2/3", 0.4897], ["Pb", "1b", "1/3", "2/3", 0.745], ["I", "1a", 0, 0, 0.5637], ["I", "1a", 0, 0, 0.8189], ["I", "1b", "1/3", "2/3", 0.074], ["Br", "1b", "1/3", "2/3", 0.3177], ["Br", "1c", "2/3", "1/3", 0.1933], ["Br", "1c", "2/3", "1/3", 0.4278], ["Br", "1c", "2/3", "1/3", 0.6828], ["Br", "1c", "2/3", "1/3", 0.938]], "relaxed_in": "r²SCAN+rVV10", "starting_structure": "a calculated one from the Open Quantum Materials Database"}, "ground_state": {"method": "r²SCAN+rVV10", "program": "dft", "energy_above_hull_meV_per_atom": 28, "magnetic_order": "none"}, "notes_on_the_results": {"notes": ["Every transition is moved up by 0.46 eV, which makes the least direct gap 3.01 eV, as in HSE06. That is also its band gap.", "The transition across r²SCAN+rVV10's least direct gap, at Γ, is weak: its Kane energy 2|p|²/m is 0.19 eV, as a mean over polarisations (0.00 across c and 0.58 along c). The first transition at that point whose mean Kane energy is 1 eV or more lies 0.84 eV higher.", "Direct absorption that is under 1 per μm, but can still matter in a thick piece, begins at the least direct gap of 3.01 eV.", "Some polarisation reaches 1 per μm at 3.32 eV, and at 3.64 eV all of them do, a spread of 0.32 eV. By axis, it is first reached at 3.64 eV across c and 3.32 eV along c.", "Up to 10 eV, the mean ε₂, smoothed by 0.1 eV, has a peak of 15 at 5.4 eV.", "Sunlight (AM1.5G) offers 1.8 mA/cm² above the band gap of 3.01 eV, of which a film 500 nm thick on a mirror, with no reflection at its front, absorbs 0.7. With only the radiative loss of a perfect absorber with that gap, a film's efficiency would be 1.7%.", "Spin–orbit coupling, which is left out, narrows the least direct gap by 0.70 eV, and may move the onsets by as much. The Abbe number would be lower, with the edge so near to blue light. A solar cell's efficiency could be far from this one."]}, "run_times": {"this_property": ["HSE06 single point with band energies (12 atoms, 25 k-points, bands at 5 k-points): 73 s on 16 vCPUs (Intel Xeon).", "r²SCAN+rVV10 single point with independent-particle optics (12 atoms, 98 k-points, 148 bands, k·p interpolation between the k-points): 3.7 min on 4 vCPUs (Intel Xeon).", "r²SCAN+rVV10 single point with independent-particle optics (12 atoms, 98 k-points, 1 k-point for the optics, 31 empty bands): 2.0 min on 4 vCPUs (Intel Xeon).", "Together these used 42 vCPU-minutes."]}}